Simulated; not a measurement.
{"formula": "C13H16N4O7", "space_group": "P-1", "property": "refractive index and optical absorption", "method": {"name": "r²SCAN+rVV10 by independent particles, moved to HSE06's gap, without excitons, local fields, phonons or spin–orbit coupling", "program": "dft", "known_error": "In our tests on three crystals of molecules or rare-gas atoms the refractive index was 6 to 9% too high, partly because their relaxed cells are denser than the measured ones."}, "notes": ["Local fields, which are strong in a molecule or a molecular ion, would lower the index most along its bonds, and can halve the birefringence, though they hardly changed a carbonate's.", "The onsets rest on HSE06's gap, which is too narrow in such crystals, and leave out excitons, which lower a real edge and so take back much of that error, or reverse it. In our two tests, that gap lay 0.3 and 0.4 eV above the measured edge of absorption.", "Coordinates of k are in the reciprocal axes of the conventional cell.", "The remaining notes are on the crystal's structure and ground state.", "In a crystal of molecules, the gap in r²SCAN+rVV10 was typically 35 to 45% narrower than by G₀W₀ in our tests."], "values": {"refractive_index_at_long_wavelengths": 1.71, "electronic_permittivity": 2.94, "refractive_index_at_589_nm": 1.75, "refractive_index_at_589_nm_by_polarisation": {"at 17° from a": 1.48, "nearly perpendicular to the ac plane": 1.85, "at 13° from c": 1.89}, "birefringence_at_long_wavelengths": 0.373, "birefringence_at_589_nm": 0.414, "abbe_number": 26, "onset_of_direct_absorption_at_1_per_μm_eV": 4.56, "onset_above_band_gap_eV": 0.28, "onset_of_direct_absorption_at_10_per_μm_eV": 4.92, "direct_absorption_at_589_nm_per_μm": 0, "efficiency_of_an_ideal_solar_cell_0.5_μm_thick_by_direct_absorption_percent": 0.0}, "structure": {"cell": {"a": 6.59, "b": 7.768, "c": 14.313, "alpha": 83.39, "beta": 88.45, "gamma": 76.98}, "sites": [["C", "2i", 0.0408, 0.1564, 0.2449], ["C", "2i", 0.1371, 0.1449, 0.4045], ["C", "2i", 0.1425, 0.2348, 0.4839], ["C", "2i", 0.149, 0.365, 0.6598], ["C", "2i", 0.2036, 0.6719, 0.0222], ["C", "2i", 0.2109, 0.7673, 0.0978], ["C", "2i", 0.2266, 0.1316, 0.564], ["C", "2i", 0.2634, 0.3814, 0.9557], ["C", "2i", 0.2667, 0.4874, 0.0366], ["C", "2i", 0.282, 0.6755, 0.1838], ["C", "2i", 0.2961, 0.8794, 0.4813], ["C", "2i", 0.3463, 0.4902, 0.1907], ["C", "2i", 0.4366, 0.3871, 0.2817], ["H", "2i", -0.0179, 0.3916, 0.6458], ["H", "2i", 0.0379, 0.953, 0.7403], ["H", "2i", 0.0467, 0.7395, 0.8051], ["H", "2i", 0.0816, 0.3758, 0.4809], ["H", "2i", 0.1544, 0.7374, 0.9531], ["H", "2i", 0.1654, 0.9114, 0.089], ["H", "2i", 0.1993, 0.1084, 0.2204], ["H", "2i", 0.177, 0.3789, 0.7327], ["H", "2i", 0.2236, 0.4537, 0.6133], ["H", "2i", 0.2932, 0.7446, 0.2444], ["H", "2i", 0.3306, 0.1365, 0.9245], ["H", "2i", 0.3749, 0.8768, 0.6245], ["H", "2i", 0.3739, 0.6469, 0.4247], ["H", "2i", 0.4052, 0.9199, 0.8093], ["H", "2i", 0.4514, 0.6396, 0.5441], ["H", "2i", 0.4966, 0.8778, 0.9073], ["O", "2i", 0.0471, 0.2429, 0.3287], ["O", "2i", 0.2175, 0.4508, 0.8762], ["O", "2i", 0.2429, 0.1823, 0.6476], ["O", "2i", 0.3163, 0.2077, 0.9802], ["O", "2i", 0.3936, 0.9668, 0.8701], ["O", "2i", 0.418, 0.4697, 0.3531], ["O", "2i", 0.4741, 0.7748, 0.7182], ["N", "2i", 0.211, 0.9719, 0.4022], ["N", "2i", 0.3054, 0.9553, 0.5618], ["N", "2i", 0.3381, 0.3979, 0.1186], ["N", "2i", 0.3739, 0.7065, 0.4844]], "relaxed_in": "r²SCAN+rVV10", "starting_structure": "a measured one from the Crystallography Open Database"}, "ground_state": {"method": "r²SCAN+rVV10", "program": "dft", "energy_above_hull_meV_per_atom": 194, "magnetic_order": "none"}, "notes_on_the_results": {"notes": ["Every transition is moved up by 0.92 eV, which makes the least direct gap 4.32 eV, as in HSE06. The band gap in HSE06 is 4.28 eV, and without phonons nothing is absorbed between the two.", "The transition across r²SCAN+rVV10's least direct gap, at a point near k = (0.22, −0.13, 0.36), is weak: its Kane energy 2|p|²/m is 0.02 eV, as a mean over polarisations. The first transition at that point whose mean Kane energy is 1 eV or more lies 1.16 eV higher.", "Some polarisation reaches 1 per μm at 4.33 eV, and at 4.74 eV all of them do, a spread of 0.42 eV. The first polarisation lies at 7° from c and the last at 39° from b, 81° apart. In between, the strongest absorption falls back to 0.68 per μm, at 4.51 eV.", "Up to 11 eV, the mean ε₂, smoothed by 0.1 eV, has peaks of 3.6 at 5.5 eV, 3.5 at 6.1 eV, 1.0 at 7.4 eV and 1.2 at 8.6 eV.", "The remaining notes are on the crystal's structure and ground state.", "Its volume ends 5% smaller than in the measured structure from which it began. The calculation leaves out thermal and zero-point expansion."]}, "run_times": {"this_property": ["HSE06 single point with band energies (80 atoms, 12 k-points, bands at 8 k-points): 54 s on 32 vCPUs (Intel Xeon).", "r²SCAN+rVV10 single point with independent-particle optics (80 atoms, 30 k-points, 311 bands, k·p interpolation between the k-points): 74 s on 16 vCPUs (Intel Xeon).", "r²SCAN+rVV10 single point with independent-particle optics (80 atoms, 30 k-points, 1 k-point for the optics, 108 empty bands): 66 s on 16 vCPUs (Intel Xeon).", "Together these used 66 vCPU-minutes."]}}